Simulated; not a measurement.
{"formula": "SrRh2F11", "space_group": "I4/mcm", "property": "magnetic ordering temperature, exchange couplings and magnons", "method": {"name": "r²SCAN fit to collinear orders' energies, with a classical Monte Carlo", "program": "The DFT code and UppASD 6.0.2", "known_error": "On insulators in our tests, it came within a quarter of the measured ordering temperature for 8 of 17, and was mostly too high."}, "notes": ["These values belong to the calculated collinear order, which may well not be the real one, and another order would have others.", "The couplings are from the energies of collinear orders, with the relaxed crystal held. 11 runs were made, in cells of up to 56 atoms. The k-meshes have 32 to 75 points. The order's distortion, which is averaged out of the structure, is left out of these runs too. It lowers the calculated order, so the model can understate that order's stability and its ordering temperature.", "The Curie–Weiss temperature is much rougher than an ordering temperature, and can have the wrong sign where couplings compete.", "With the same couplings, quantum spins S would have mean-field and Curie–Weiss temperatures (S + 1)/S times as large as these classical ones.", "The remaining notes are on the crystal's structure and ground state.", "r²SCAN can choose the wrong magnetic order, or give one to a crystal that really has none."], "caution": "Some of these results are doubtful; see the notes after them.", "structure": {"cell": {"a": 8.948, "c": 10.621}, "sites": [["Sr", "4a", 0, 0, 0.25], ["Rh", "8h", 0.1573, 0.6573, 0], ["F", "4d", 0, 0.5, 0], ["F", "8h", 0.3017, 0.8017, 0], ["F", "32m", 0.0551, 0.2339, 0.3746]], "relaxed_in": "r²SCAN", "starting_structure": "a calculated one from the Alexandria database"}, "values": {"curie_temperature_K": null}, "ground_state": {"method": "r²SCAN", "program": "dft", "energy_above_hull_meV_per_atom": 20, "magnetic_order": "ferromagnetic", "kind_of_order_is_decided_in_this_method": false}, "notes_on_the_results": {"notes": ["The fit is too poor for any of the figures below to be given as a value. Such a misfit comes from couplings of more than two spins, from orbitals that are filled differently in different orders, or from longer couplings than could be fitted.", "They are fitted to E = −Σ J e·e over pairs of unit vectors, so a positive J favours parallel spins. There are 5 couplings, out to 6.7 Å, which take in those of longer bonds. The fit misses the energies by 6.2 meV per spin, where those energies span 61 meV per spin. The spins are Rh 1.5 μB, by the orders' net moments.", "The chief couplings in meV, each with the first atom's number of such neighbours: Rh–Rh +44.7 (1 at 3.98 Å), +6.3 (4 at 4.77 Å), −5.4 (2 at 5.81 Å), +2.7 (4 at 6.01 Å), −4.5 (2 at 6.75 Å).", "All of one atom's couplings add up to: Rh +60.6 meV.", "Cooled in UppASD, the model ends in a spiral or canted state, 4.0 meV per spin below this order. That gain is 11.7% of the cooled state's energy. In that state the Rh–Rh pairs at 4.77 Å that are parallel in this order have a mean cosine of +0.02, and the Rh–Rh pairs at 5.81 Å that are parallel in this order have a mean cosine of −0.67. The gain is under twice what the fit misses its own energies by, so it doesn't show which state is really lower.", "In a classical Monte Carlo (UppASD) the cooled state orders at 95 K, against 267 K in mean field. That state isn't the collinear order that was calculated. The Curie–Weiss temperature is +234 K for these classical spins.", "The remaining notes are on the crystal's structure and ground state.", "The magnetic order is undecided, since no other order was obtained on this structure.", "A distortion to a lower symmetry shifts atoms by up to 0.06 Å, which is averaged out in the structure that is given.", "Without a U, the gap in r²SCAN of a compound with moments on an open d shell can be several times too narrow.", "The ground state leaves out spin–orbit coupling, which is strong on Rh, and can change or remove the moments, and with them the order and any gap."]}, "run_times": {"this_property": ["r²SCAN single point, 11 runs (spin-polarised): from 15 s (28 atoms, 75 k-points) to 76 s (56 atoms, 32 k-points) on 16 vCPUs (AMD EPYC), summing to 6.8 min.", "UppASD, classical Heisenberg Monte Carlo temperature scan with the model's ground state (4 spins and 26 couplings per cell, supercells of some thousands of spins): 30 s on 16 vCPUs (AMD EPYC).", "Together these used 1.9 vCPU-hours."]}}